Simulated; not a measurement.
{"material": "NbSi₂ on AlN(000-1)", "family": "contacts to nitride semiconductors", "design": {"semiconductor": "AlN", "face": "(000-1)", "contact": "NbSi2"}, "name": "NbSi₂ on AlN(000-1)", "semiconductor": "AlN", "semiconductor_face": "(000-1)", "contact": "NbSi2", "contact_structure": "CrSi₂ type", "contact_space_group": "P6_222", "spin": "none, so any magnetic order is left out", "terminating_element": null, "segregated_element": null, "method": "Periodic cells of alternating semiconductor and contact, each with two interfaces and its own orientation of the contact, which takes the strain. The learned potential PET-MAD chose each cell's endings and arrangement. Our DFT code then relaxed all but the semiconductor's middle in r²SCAN (PAW, 480 eV). A barrier joins r²SCAN's Fermi level to the bulk's HSE06 band edges through the electrostatic potential in that middle, with spin–orbit coupling in the valence edge. It is the named face's, and the interface energy is the mean of that face's and the opposite one's. The interface energy is against the bulk semiconductor and the strained contact, whose strain energy is the learned potential's, at the chemical potentials given, which are in the middle of any range that is left free, and against the pure element for any added atoms. That with no reservoir has each cell at the potentials that favour it least, of those that the two crystals allow. A relaxation has settled once its forces are under 0.12 eV/Å and the next step promises under 0.03 eV, or once they are under 0.35 eV/Å and two steps have gained under 0.03 eV.", "check_against_measurements": {"summary": "This method failed its comparison with measurements on such contacts. Against published electron barriers of 13 contacts on GaN and AlN, it was 1.16 eV off (root mean square), though studies of n-type and p-type layers differ by more than that among themselves. Within one study, the difference between two contacts was 1.00 eV off, which is worse than the 0.42 eV of predicting none. AlGaN₂, BN, most compounds and interface energies are unchecked. That comparison came before the search was made to favour stoichiometric faces, and a rerun of most of its cases was still worse than predicting none. The calculated gaps of GaN and AlN are 3.15 and 5.61 eV, against a measured 3.43 (Liu et al., MRS Proceedings) and 6.02 (Physical Review B 82, 075208, 2010). So these values are this method's, and aren't known to be a real contact's.", "properties": {}}, "notes": ["on this polar face the barrier is rough, as the potential's slope in the semiconductor's middle is followed in a straight line to the face", "every interface is clean and at 0 K; the search lets the outer 3 to 4 Å of each crystal mix, which for a reactive metal can take up most or all of the contact, as that may be only 11 Å thick", "the search is short and can miss the lowest arrangement, and the barriers have no image lowering or band bending", "the k-mesh is shifted to leave out the zone's centre, so states at a band's very edge aren't sampled; a negative barrier means that the Fermi level lies in the band, and its size is rough", "VASP supplied the band edges' small steps from the k-mesh to the true extrema, and the spin–orbit shift", "in choosing the cells, any more or less N than a stoichiometric face has was priced at whichever end of the semiconductor's range of chemical potentials favours it least", "the search could add or remove outer atoms, so the element that meets the contact needn't be the one that usually ends this face"], "electron_barrier_eV": 2.11, "hole_barrier_eV": 3.5, "hse06_band_gap_eV": 5.61, "interface_energy_J_per_m2": 2.86, "interface_energy_with_no_reservoir_J_per_m2": 2.9, "values_are": "means over the cells", "cells_without_a_result": 0, "barrier_standard_error_eV": 0.16, "barrier_standard_error_is": "from the 0.27 eV by which such a contact's cells usually scatter", "chemical_potentials_against_the_elements_eV": {"Al": -1.63, "N": -1.63, "Nb": -0.8, "Si": -0.4}, "cells": [{"contact_face": "(0001)", "contact_strains_percent": [-1.1, -1.1], "area_angstrom2": 58.5, "formula": "Al63N63Nb17Si35", "electron_barrier_eV": 2.16, "hole_barrier_eV": 3.45, "interface_energy_J_per_m2": 2.81, "rough_electron_barrier_at_the_opposite_face_eV": 2.71, "k_mesh": [4, 4, 1], "largest_force_eV_per_angstrom": 0.124, "relaxation_settled": true, "thickest_mixed_layer_angstrom": 0.0, "contact_atoms": 52, "contact_atoms_over_3.6_angstrom_from_the_semiconductors": 36, "structure_from_the_learned_potential": {"lattice_angstrom": [[6.212, 5.38, 0.0], [-7.765, 2.69, 0.0], [-4.549, -1.778, 35.934]], "species": ["Si", "Si", "Si", "Si", "Nb", "Si", "Nb", "Si", "Nb", "Nb", "Nb", "Si", "Si", "Si", "Si", "Si", "Si", "Nb", "Al", "Al", "Al", "Al", "Al", "Al", "Al", "N", "N", "N", "N", "N", "N", "N", "Al", "Al", "Al", "Al", "Al", "Al", "Al", "N", "N", "N", "N", "N", "N", "N", "Al", "Al", "Al", "Al", "Al", "Al", "Al", "N", "N", "N", "N", "N", "N", "N", "Al", "Al", "Al", "Al", "Al", "Al", "Al", "N", "N", "N", "N", "N", "N", "N", "Al", "Al", "Al", "Al", "Al", "Al", "Al", "N", "N", "N", "N", "N", "N", "N", "Al", "Al", "Al", "Al", "Al", "Al", "Al", "N", "N", "N", "N", "N", "N", "N", "Al", "Al", "Al", "Al", "Al", "Al", "Al", "N", "N", "N", "N", "N", "N", "N", "Al", "Al", "Al", "Al", "Al", "Al", "Al", "N", "N", "N", "N", "N", "N", "N", "Al", "Al", "Al", "Al", "Al", "Al", "Al", "N", "N", "N", "N", "N", "N", "N", "Si", "Si", "Si", "Si", "Si", "Nb", "Nb", "Nb", "Nb", "Nb", "Si", "Si", "Si", "Si", "Si", "Si", "Si", "Si", "Si", "Nb", "Nb", "Nb", "Si", "Si", "Si", "Nb", "Nb", "Nb", "Si", "Si", "Si", "Si", "Si", "Si"], "cartesian_positions_angstrom": [[3.275, 3.995, -15.039], [-3.586, 1.376, -15.043], [-2.017, 5.847, -14.987], [-1.379, 3.121, -14.995], [0.63, 4.922, -15.034], [1.078, 2.236, -14.967], [-0.933, 0.457, -15.006], [-6.054, 2.235, -14.952], [-4.045, 4.032, -15.006], [2.944, 5.374, -12.956], [-1.696, 4.482, -12.849], [0.937, 3.562, -12.811], [-3.804, 2.601, -12.822], [0.326, 6.243, -12.795], [-1.228, 1.86, -12.778], [-4.24, 5.418, -12.762], [-2.225, 7.197, -12.751], [-6.352, 3.585, -12.692], [1.582, 2.754, -10.295], [-0.023, 5.363, -10.295], [-3.082, 5.354, -10.288], [-4.622, 2.65, -10.292], [6.138, 5.361, -10.284], [-1.545, 2.712, -10.238], [3.121, 5.384, -10.168], [-6.219, 3.591, -9.873], [3.137, 3.569, -9.654], [1.528, 6.268, -9.655], [0.02, 3.582, -9.651], [-1.556, 6.28, -9.652], [-3.109, 3.569, -9.646], [-1.547, 0.926, -9.628], [-6.216, 3.586, -7.781], [1.54, 6.272, -7.738], [3.118, 3.576, -7.735], [0.003, 3.589, -7.733], [-1.552, 6.272, -7.739], [-3.104, 3.588, -7.731], [-1.55, 0.908, -7.72], [1.557, 2.673, -7.196], [-4.674, 2.696, -7.198], [-7.751, 2.695, -7.192], [3.104, 5.378, -7.18], [-0.002, 5.376, -7.163], [-1.551, 2.696, -7.16], [-3.1, 5.377, -7.161], [-4.663, 2.692, -5.269], [-3.104, 5.379, -5.256], [-1.552, 2.691, -5.254], [0.001, 5.379, -5.257], [0.007, 0.001, -5.267], [1.554, 2.684, -5.268], [3.105, 5.379, -5.263], [-6.211, 3.586, -4.688], [3.102, 3.585, -4.691], [-3.11, 3.584, -4.689], [-1.552, 6.279, -4.687], [-1.55, 0.893, -4.693], [0.005, 3.584, -4.688], [1.554, 6.28, -4.691], [-6.212, 3.586, -2.781], [3.106, 3.586, -2.781], [-3.106, 3.586, -2.781], [-1.553, 6.276, -2.781], [-1.553, 0.897, -2.781], [0.0, 3.586, -2.781], [1.553, 6.276, -2.781], [-4.659, 2.69, -2.193], [-3.106, 5.38, -2.193], [-1.553, 2.69, -2.193], [0.0, 5.38, -2.193], [0.0, 0.0, -2.193], [1.553, 2.69, -2.193], [3.106, 5.38, -2.193], [-4.659, 2.69, -0.294], [-3.106, 5.38, -0.294], [-1.553, 2.69, -0.294], [0.0, 5.38, -0.294], [0.0, 0.0, -0.294], [1.553, 2.69, -0.294], [3.106, 5.38, -0.294], [-6.212, 3.586, 0.294], [3.106, 3.586, 0.294], [-3.106, 3.586, 0.294], [-1.553, 6.276, 0.294], [-1.553, 0.897, 0.294], [0.0, 3.586, 0.294], [1.553, 6.276, 0.294], [-6.212, 3.586, 2.193], [3.106, 3.586, 2.193], [-3.106, 3.586, 2.193], [-1.553, 6.276, 2.193], [-1.553, 0.897, 2.193], [0.0, 3.586, 2.193], [1.553, 6.276, 2.193], [-4.659, 2.69, 2.781], [-3.106, 5.38, 2.781], [-1.553, 2.69, 2.781], [0.0, 5.38, 2.781], [0.0, 0.0, 2.781], [1.553, 2.69, 2.781], [3.106, 5.38, 2.781], [-4.658, 2.694, 4.668], [-3.105, 5.383, 4.669], [-1.551, 2.689, 4.674], [0.001, 5.379, 4.674], [0.002, -0.001, 4.67], [1.554, 2.687, 4.661], [3.106, 5.379, 4.67], [-6.212, 3.59, 5.289], [3.1, 3.581, 5.281], [-3.108, 3.591, 5.28], [-1.555, 6.278, 5.289], [-1.551, 0.892, 5.281], [0.01, 3.58, 5.284], [1.554, 6.282, 5.279], [1.552, 6.279, 7.157], [-3.113, 3.602, 7.16], [-1.548, 0.891, 7.164], [3.096, 3.577, 7.16], [0.015, 3.572, 7.165], [-1.555, 6.285, 7.176], [-6.213, 3.591, 7.172], [-1.558, 2.697, 7.746], [0.005, 5.365, 7.753], [3.101, 5.365, 7.762], [-3.121, 5.394, 7.794], [-4.664, 2.698, 7.796], [0.012, 0.013, 7.806], [1.569, 2.676, 7.86], [-1.565, 2.671, 9.6], [-0.007, 5.359, 9.607], [3.119, 5.385, 9.622], [-4.664, 2.703, 9.665], [-3.091, 5.424, 9.675], [6.191, 5.376, 9.703], [1.578, 2.664, 9.766], [1.549, 6.269, 10.198], [-1.576, 0.909, 10.216], [-1.528, 6.267, 10.227], [-3.122, 3.622, 10.23], [-0.001, 3.55, 10.248], [3.113, 3.609, 10.402], [-6.204, 3.559, 10.435], [-2.748, 3.77, 12.017], [-0.41, 3.436, 12.03], [1.529, 6.245, 12.039], [3.23, 4.162, 12.169], [-6.265, 2.988, 12.202], [-2.089, 1.21, 12.316], [-1.087, 5.992, 12.33], [-3.973, 3.107, 14.224], [0.771, 4.099, 14.239], [5.393, 4.948, 14.238], [3.272, 3.04, 14.258], [1.286, 1.476, 14.274], [-1.201, 2.296, 14.407], [-1.997, 4.907, 14.412], [2.781, 5.89, 14.419], [0.236, 6.696, 14.437], [-2.175, 6.277, 16.517], [0.945, 2.696, 16.529], [-3.71, 1.792, 16.514], [-6.263, 2.726, 16.535], [3.069, 4.481, 16.527], [-1.598, 3.6, 16.554], [-1.019, 0.932, 16.519], [0.52, 5.411, 16.523], [-4.138, 4.513, 16.523], [-2.376, 1.351, 18.716], [-0.82, 5.848, 18.716], [2.286, 2.258, 18.736], [4.355, 3.982, 18.738], [-0.286, 3.089, 18.738], [-4.953, 2.184, 18.724], [0.216, 0.529, 18.747], [1.758, 5.012, 18.729], [-2.91, 4.117, 18.725]]}, "structure_relaxed_in_r2scan": {"lattice_angstrom": [[6.212, 5.38, 0.0], [-7.765, 2.69, 0.0], [-4.728, -1.824, 35.923]], "species": ["Si", "Si", "Si", "Si", "Nb", "Si", "Nb", "Si", "Nb", "Nb", "Nb", "Si", "Si", "Si", "Si", "Si", "Si", "Nb", "Al", "Al", "Al", "Al", "Al", "Al", "Al", "N", "N", "N", "N", "N", "N", "N", "Al", "Al", "Al", "Al", "Al", "Al", "Al", "N", "N", "N", "N", "N", "N", "N", "Al", "Al", "Al", "Al", "Al", "Al", "Al", "N", "N", "N", "N", "N", "N", "N", "Al", "Al", "Al", "Al", "Al", "Al", "Al", "N", "N", "N", "N", "N", "N", "N", "Al", "Al", "Al", "Al", "Al", "Al", "Al", "N", "N", "N", "N", "N", "N", "N", "Al", "Al", "Al", "Al", "Al", "Al", "Al", "N", "N", "N", "N", "N", "N", "N", "Al", "Al", "Al", "Al", "Al", "Al", "Al", "N", "N", "N", "N", "N", "N", "N", "Al", "Al", "Al", "Al", "Al", "Al", "Al", "N", "N", "N", "N", "N", "N", "N", "Al", "Al", "Al", "Al", "Al", "Al", "Al", "N", "N", "N", "N", "N", "N", "N", "Si", "Si", "Si", "Si", "Si", "Nb", "Nb", "Nb", "Nb", "Nb", "Si", "Si", "Si", "Si", "Si", "Si", "Si", "Si", "Si", "Nb", "Nb", "Nb", "Si", "Si", "Si", "Nb", "Nb", "Nb", "Si", "Si", "Si", "Si", "Si", "Si"], "cartesian_positions_angstrom": [[3.312, 4.075, -15.066], [-3.558, 1.458, -15.086], [-2.002, 5.975, -15.01], [-1.357, 3.235, -15.017], [0.658, 5.025, -15.062], [1.119, 2.354, -14.951], [-0.936, 0.576, -14.983], [-6.022, 2.343, -14.969], [-3.986, 4.12, -14.974], [2.968, 5.453, -13.036], [-1.638, 4.615, -12.909], [0.982, 3.766, -12.726], [-3.92, 2.572, -12.77], [0.344, 6.317, -12.796], [-0.968, 2.074, -12.729], [-4.232, 5.468, -12.703], [-2.214, 7.328, -12.724], [-6.311, 3.685, -12.719], [1.574, 2.74, -10.312], [0.007, 5.371, -10.305], [-3.119, 5.354, -10.283], [-4.619, 2.679, -10.296], [6.139, 5.377, -10.299], [-1.53, 2.681, -10.247], [3.103, 5.384, -10.268], [-6.222, 3.586, -9.792], [3.117, 3.58, -9.638], [1.53, 6.288, -9.649], [0.015, 3.586, -9.65], [-1.561, 6.269, -9.683], [-3.089, 3.572, -9.646], [-1.565, 0.908, -9.612], [-6.218, 3.586, -7.811], [1.543, 6.278, -7.762], [3.108, 3.585, -7.753], [0.002, 3.586, -7.756], [-1.554, 6.27, -7.776], [-3.101, 3.586, -7.752], [-1.56, 0.899, -7.738], [1.552, 2.675, -7.18], [-4.671, 2.7, -7.184], [-7.756, 2.688, -7.185], [3.096, 5.379, -7.158], [-0.005, 5.377, -7.166], [-1.551, 2.693, -7.154], [-3.103, 5.38, -7.164], [-4.665, 2.694, -5.278], [-3.105, 5.38, -5.27], [-1.553, 2.691, -5.264], [-0.002, 5.38, -5.271], [0.005, -0.001, -5.279], [1.552, 2.683, -5.276], [3.101, 5.379, -5.266], [-6.214, 3.585, -4.677], [3.103, 3.584, -4.679], [-3.11, 3.586, -4.679], [-1.553, 6.278, -4.678], [-1.551, 0.893, -4.681], [0.003, 3.586, -4.678], [1.55, 6.28, -4.679], [-6.212, 3.586, -2.781], [3.106, 3.586, -2.781], [-3.106, 3.586, -2.781], [-1.553, 6.276, -2.781], [-1.553, 0.897, -2.781], [0.0, 3.586, -2.781], [1.553, 6.276, -2.781], [-4.659, 2.69, -2.193], [-3.106, 5.38, -2.193], [-1.553, 2.69, -2.193], [0.0, 5.38, -2.193], [0.0, 0.0, -2.193], [1.553, 2.69, -2.193], [3.106, 5.38, -2.193], [-4.659, 2.69, -0.294], [-3.106, 5.38, -0.294], [-1.553, 2.69, -0.294], [0.0, 5.38, -0.294], [0.0, 0.0, -0.294], [1.553, 2.69, -0.294], [3.106, 5.38, -0.294], [-6.212, 3.586, 0.294], [3.106, 3.586, 0.294], [-3.106, 3.586, 0.294], [-1.553, 6.276, 0.294], [-1.553, 0.897, 0.294], [0.0, 3.586, 0.294], [1.553, 6.276, 0.294], [-6.212, 3.586, 2.193], [3.106, 3.586, 2.193], [-3.106, 3.586, 2.193], [-1.553, 6.276, 2.193], [-1.553, 0.897, 2.193], [0.0, 3.586, 2.193], [1.553, 6.276, 2.193], [-4.659, 2.69, 2.781], [-3.106, 5.38, 2.781], [-1.553, 2.69, 2.781], [0.0, 5.38, 2.781], [0.0, 0.0, 2.781], [1.553, 2.69, 2.781], [3.106, 5.38, 2.781], [-4.661, 2.693, 4.674], [-3.106, 5.383, 4.682], [-1.553, 2.686, 4.684], [0.0, 5.377, 4.685], [0.0, 0.0, 4.681], [1.553, 2.687, 4.668], [3.105, 5.38, 4.68], [-6.211, 3.592, 5.279], [3.096, 3.583, 5.268], [-3.11, 3.588, 5.264], [-1.551, 6.28, 5.276], [-1.553, 0.891, 5.276], [0.009, 3.577, 5.272], [1.554, 6.283, 5.265], [1.554, 6.275, 7.158], [-3.116, 3.598, 7.157], [-1.553, 0.891, 7.18], [3.092, 3.58, 7.163], [0.016, 3.565, 7.17], [-1.548, 6.288, 7.181], [-6.213, 3.593, 7.178], [-1.563, 2.701, 7.721], [0.011, 5.359, 7.719], [3.095, 5.365, 7.749], [-3.118, 5.393, 7.736], [-4.668, 2.69, 7.773], [0.013, 0.019, 7.779], [1.57, 2.676, 7.848], [-1.569, 2.674, 9.602], [0.0, 5.353, 9.596], [3.112, 5.373, 9.647], [-4.673, 2.689, 9.666], [-3.079, 5.416, 9.624], [6.193, 5.394, 9.705], [1.585, 2.664, 9.793], [1.536, 6.253, 10.19], [-1.586, 0.918, 10.16], [-1.511, 6.276, 10.119], [-3.137, 3.624, 10.172], [-0.008, 3.551, 10.221], [3.148, 3.6, 10.336], [-6.195, 3.551, 10.439], [-2.85, 3.94, 11.982], [-0.518, 3.479, 12.0], [1.464, 6.236, 12.069], [3.734, 3.939, 12.082], [-6.248, 2.99, 12.239], [-2.225, 1.275, 12.274], [-1.248, 6.033, 12.288], [-4.073, 3.142, 14.168], [0.562, 4.176, 14.248], [5.326, 5.032, 14.194], [3.052, 3.12, 14.171], [1.138, 1.542, 14.301], [-1.321, 2.322, 14.348], [-2.146, 4.985, 14.382], [2.648, 5.903, 14.344], [0.132, 6.748, 14.407], [-2.314, 6.345, 16.487], [0.819, 2.758, 16.521], [-3.854, 1.835, 16.468], [-6.398, 2.792, 16.514], [2.927, 4.531, 16.487], [-1.748, 3.654, 16.521], [-1.162, 0.973, 16.497], [0.378, 5.466, 16.511], [-4.303, 4.578, 16.479], [-2.522, 1.403, 18.69], [-0.965, 5.896, 18.693], [2.144, 2.31, 18.716], [4.209, 4.038, 18.723], [-0.44, 3.143, 18.718], [-5.101, 2.237, 18.692], [0.072, 0.581, 18.728], [1.633, 5.062, 18.724], [-3.059, 4.17, 18.685]]}}, {"contact_face": "(0001)", "contact_strains_percent": [-1.1, -1.1], "area_angstrom2": 58.5, "formula": "Al63N63Nb17Si35", "electron_barrier_eV": 2.05, "hole_barrier_eV": 3.56, "interface_energy_J_per_m2": 2.87, "rough_electron_barrier_at_the_opposite_face_eV": 2.68, "k_mesh": [4, 4, 1], "largest_force_eV_per_angstrom": 0.068, "relaxation_settled": true, "thickest_mixed_layer_angstrom": 0.0, "contact_atoms": 52, "contact_atoms_over_3.6_angstrom_from_the_semiconductors": 36, "structure_from_the_learned_potential": {"lattice_angstrom": [[-7.765, -2.69, 0.0], [-1.553, -8.069, 0.0], [1.742, 2.616, 35.939]], "species": ["Si", "Si", "Nb", "Nb", "Si", "Nb", "Si", "Si", "Si", "Nb", "Nb", "Si", "Si", "Si", "Si", "Si", "Si", "Nb", "Al", "Al", "Al", "Al", "Al", "Al", "Al", "N", "N", "N", "N", "N", "N", "N", "Al", "Al", "Al", "Al", "Al", "Al", "Al", "N", "N", "N", "N", "N", "N", "N", "Al", "Al", "Al", "Al", "Al", "Al", "Al", "N", "N", "N", "N", "N", "N", "N", "Al", "Al", "Al", "Al", "Al", "Al", "Al", "N", "N", "N", "N", "N", "N", "N", "Al", "Al", "Al", "Al", "Al", "Al", "Al", "N", "N", "N", "N", "N", "N", "N", "Al", "Al", "Al", "Al", "Al", "Al", "Al", "N", "N", "N", "N", "N", "N", "N", "Al", "Al", "Al", "Al", "Al", "Al", "Al", "N", "N", "N", "N", "N", "N", "N", "Al", "Al", "Al", "Al", "Al", "Al", "Al", "N", "N", "N", "N", "N", "N", "N", "Al", "Al", "Al", "Al", "Al", "Al", "Al", "N", "N", "N", "N", "N", "N", "N", "Si", "Si", "Si", "Si", "Si", "Nb", "Nb", "Nb", "Nb", "Nb", "Si", "Si", "Si", "Si", "Si", "Si", "Nb", "Nb", "Nb", "Si", "Si", "Si", "Si", "Si", "Si", "Si", "Si", "Si", "Nb", "Nb", "Nb", "Si", "Si", "Si"], "cartesian_positions_angstrom": [[-1.89, -6.39, -15.044], [-4.095, -4.608, -15.035], [-4.54, -7.291, -15.027], [-1.424, -3.717, -15.016], [-7.169, -8.227, -14.997], [-6.099, -2.823, -15.003], [-3.432, -1.9, -14.997], [-0.974, -1.061, -14.956], [-6.564, -5.466, -14.95], [-2.982, -5.509, -12.954], [-6.086, -9.095, -12.851], [-8.79, -9.98, -12.833], [-8.097, -7.346, -12.799], [-3.561, -8.209, -12.786], [-2.466, -2.841, -12.785], [-5.563, -6.36, -12.765], [-4.993, -3.687, -12.744], [-7.662, -4.604, -12.69], [-4.683, -8.075, -10.306], [-1.572, -8.019, -10.295], [-1.593, -2.743, -10.293], [-4.674, -2.66, -10.28], [-6.137, -5.398, -10.275], [-7.742, -8.077, -10.241], [-3.106, -5.37, -10.167], [-7.758, -4.49, -9.871], [-3.104, -1.8, -9.67], [-4.66, -4.451, -9.644], [-3.126, -7.191, -9.652], [-7.785, -9.859, -9.647], [-6.207, -7.163, -9.639], [-1.526, -4.493, -9.633], [-7.764, -4.485, -7.78], [-3.109, -1.789, -7.748], [-3.115, -7.183, -7.737], [-4.661, -4.468, -7.73], [-7.766, -9.862, -7.731], [-6.209, -7.175, -7.728], [-1.542, -4.486, -7.723], [-1.542, -2.68, -7.197], [-6.224, -5.37, -7.194], [-0.002, -0.018, -7.196], [-3.107, -5.382, -7.179], [-4.657, -2.682, -7.165], [-4.661, -8.072, -7.162], [-7.761, -8.073, -7.158], [-7.763, -8.07, -5.254], [-6.216, -5.376, -5.267], [-4.657, -2.688, -5.258], [-4.658, -8.071, -5.257], [-3.106, -5.381, -5.263], [-1.549, -2.685, -5.269], [0.0, -0.006, -5.268], [-1.554, -4.479, -4.692], [-7.766, -4.484, -4.688], [-7.769, -9.866, -4.688], [-6.211, -7.169, -4.688], [-4.661, -4.486, -4.692], [-3.102, -1.796, -4.687], [-3.102, -7.175, -4.691], [-1.553, -4.483, -2.781], [-7.765, -4.483, -2.781], [-7.765, -9.863, -2.781], [-6.212, -7.173, -2.781], [-4.659, -4.483, -2.781], [-3.106, -1.793, -2.781], [-3.106, -7.173, -2.781], [-7.765, -8.069, -2.193], [-6.212, -5.38, -2.193], [-4.659, -2.69, -2.193], [-4.659, -8.069, -2.193], [-3.106, -5.38, -2.193], [-1.553, -2.69, -2.193], [0.0, 0.0, -2.193], [-7.765, -8.069, -0.294], [-6.212, -5.38, -0.294], [-4.659, -2.69, -0.294], [-4.659, -8.069, -0.294], [-3.106, -5.38, -0.294], [-1.553, -2.69, -0.294], [0.0, 0.0, -0.294], [-1.553, -4.483, 0.294], [-7.765, -4.483, 0.294], [-7.765, -9.863, 0.294], [-6.212, -7.173, 0.294], [-4.659, -4.483, 0.294], [-3.106, -1.793, 0.294], [-3.106, -7.173, 0.294], [-1.553, -4.483, 2.193], [-7.765, -4.483, 2.193], [-7.765, -9.863, 2.193], [-6.212, -7.173, 2.193], [-4.659, -4.483, 2.193], [-3.106, -1.793, 2.193], [-3.106, -7.173, 2.193], [-7.765, -8.069, 2.781], [-6.212, -5.38, 2.781], [-4.659, -2.69, 2.781], [-4.659, -8.069, 2.781], [-3.106, -5.38, 2.781], [-1.553, -2.69, 2.781], [0.0, 0.0, 2.781], [-7.764, -8.071, 4.672], [-6.211, -5.378, 4.676], [-4.659, -2.69, 4.67], [-4.653, -8.069, 4.663], [-3.104, -5.379, 4.671], [-1.553, -2.689, 4.666], [-0.003, -0.002, 4.664], [-1.552, -4.48, 5.284], [-7.773, -4.478, 5.289], [-7.774, -9.87, 5.282], [-6.203, -7.178, 5.278], [-4.655, -4.481, 5.284], [-3.104, -1.79, 5.278], [-3.103, -7.175, 5.292], [-6.194, -7.179, 7.155], [-3.101, -1.788, 7.155], [-7.778, -9.871, 7.161], [-1.556, -4.48, 7.165], [-4.654, -4.48, 7.168], [-7.784, -4.478, 7.173], [-3.099, -7.175, 7.175], [-6.226, -5.38, 7.737], [-7.754, -8.074, 7.746], [-4.655, -2.666, 7.764], [-3.099, -5.391, 7.788], [-1.569, -2.688, 7.814], [-4.636, -8.082, 7.823], [-1.565, -8.07, 7.855], [-6.197, -5.357, 9.59], [-7.75, -8.069, 9.587], [-4.657, -2.691, 9.627], [-3.104, -5.337, 9.671], [-1.569, -2.729, 9.701], [-4.626, -8.097, 9.707], [-1.584, -8.066, 9.754], [-4.678, -4.455, 10.15], [-6.179, -7.181, 10.194], [-1.514, -4.515, 10.259], [-7.789, -4.51, 10.292], [-7.767, -9.849, 10.274], [-3.108, -1.812, 10.4], [-3.13, -7.133, 10.432], [-6.072, -6.823, 11.973], [-7.585, -4.976, 12.063], [-7.578, -9.966, 12.113], [-3.606, -6.59, 12.144], [-3.482, -2.179, 12.198], [-8.658, -7.554, 12.299], [-4.983, -4.335, 12.33], [-5.911, -8.301, 14.18], [-2.82, -4.687, 14.238], [-7.39, -3.773, 14.338], [-2.199, -1.877, 14.252], [-3.235, -7.492, 14.269], [-8.586, -9.184, 14.343], [-7.932, -6.409, 14.407], [-5.471, -5.658, 14.43], [-4.819, -2.888, 14.466], [-1.261, -2.883, 16.545], [-4.336, -6.5, 16.534], [-7.462, -10.044, 16.548], [-4.901, -9.218, 16.485], [-6.43, -4.744, 16.544], [-1.794, -5.618, 16.516], [-2.242, -8.217, 16.544], [-3.797, -3.736, 16.547], [-6.915, -7.338, 16.503], [-5.69, -6.885, 18.736], [-8.803, -10.468, 18.737], [-2.591, -3.282, 18.737], [-3.579, -8.714, 18.717], [-5.129, -4.237, 18.736], [-8.237, -7.822, 18.725], [-7.67, -5.176, 18.728], [-3.006, -6.078, 18.736], [-6.118, -9.656, 18.738]]}, "structure_relaxed_in_r2scan": {"lattice_angstrom": [[-7.765, -2.69, 0.0], [-1.553, -8.069, 0.0], [1.713, 2.59, 35.934]], "species": ["Si", "Si", "Nb", "Nb", "Si", "Nb", "Si", "Si", "Si", "Nb", "Nb", "Si", "Si", "Si", "Si", "Si", "Si", "Nb", "Al", "Al", "Al", "Al", "Al", "Al", "Al", "N", "N", "N", "N", "N", "N", "N", "Al", "Al", "Al", "Al", "Al", "Al", "Al", "N", "N", "N", "N", "N", "N", "N", "Al", "Al", "Al", "Al", "Al", "Al", "Al", "N", "N", "N", "N", "N", "N", "N", "Al", "Al", "Al", "Al", "Al", "Al", "Al", "N", "N", "N", "N", "N", "N", "N", "Al", "Al", "Al", "Al", "Al", "Al", "Al", "N", "N", "N", "N", "N", "N", "N", "Al", "Al", "Al", "Al", "Al", "Al", "Al", "N", "N", "N", "N", "N", "N", "N", "Al", "Al", "Al", "Al", "Al", "Al", "Al", "N", "N", "N", "N", "N", "N", "N", "Al", "Al", "Al", "Al", "Al", "Al", "Al", "N", "N", "N", "N", "N", "N", "N", "Al", "Al", "Al", "Al", "Al", "Al", "Al", "N", "N", "N", "N", "N", "N", "N", "Si", "Si", "Si", "Si", "Si", "Nb", "Nb", "Nb", "Nb", "Nb", "Si", "Si", "Si", "Si", "Si", "Si", "Nb", "Nb", "Nb", "Si", "Si", "Si", "Si", "Si", "Si", "Si", "Si", "Si", "Nb", "Nb", "Nb", "Si", "Si", "Si"], "cartesian_positions_angstrom": [[-1.854, -6.303, -15.083], [-4.084, -4.549, -15.053], [-4.522, -7.223, -15.017], [-1.408, -3.668, -15.008], [-7.163, -8.166, -15.015], [-6.06, -2.729, -15.0], [-3.387, -1.838, -15.016], [-0.95, -0.991, -14.982], [-6.526, -5.383, -14.955], [-2.961, -5.45, -13.024], [-6.032, -8.998, -12.913], [-8.97, -10.011, -12.799], [-7.875, -7.153, -12.771], [-3.557, -8.144, -12.755], [-2.419, -2.816, -12.76], [-5.44, -6.29, -12.63], [-4.995, -3.59, -12.735], [-7.623, -4.543, -12.727], [-4.661, -8.051, -10.3], [-1.546, -8.033, -10.301], [-1.587, -2.746, -10.317], [-4.685, -2.704, -10.282], [-6.164, -5.4, -10.282], [-7.759, -8.045, -10.256], [-3.132, -5.404, -10.272], [-7.77, -4.492, -9.781], [-3.118, -1.8, -9.697], [-4.664, -4.475, -9.624], [-3.104, -7.205, -9.635], [-7.765, -9.842, -9.664], [-6.212, -7.173, -9.629], [-1.556, -4.504, -9.641], [-7.768, -4.49, -7.807], [-3.112, -1.794, -7.785], [-3.109, -7.186, -7.755], [-4.661, -4.485, -7.746], [-7.764, -9.861, -7.76], [-6.214, -7.179, -7.744], [-1.558, -4.494, -7.755], [-1.553, -2.687, -7.192], [-6.226, -5.378, -7.175], [0.005, -0.018, -7.182], [-3.11, -5.39, -7.158], [-4.658, -2.687, -7.168], [-4.663, -8.079, -7.162], [-7.769, -8.075, -7.156], [-7.767, -8.073, -5.265], [-6.22, -5.379, -5.274], [-4.659, -2.69, -5.271], [-4.66, -8.075, -5.269], [-3.108, -5.384, -5.266], [-1.553, -2.688, -5.282], [0.001, -0.009, -5.278], [-1.555, -4.481, -4.68], [-7.769, -4.486, -4.677], [-7.767, -9.867, -4.678], [-6.212, -7.174, -4.678], [-4.663, -4.485, -4.68], [-3.105, -1.798, -4.678], [-3.104, -7.179, -4.679], [-1.553, -4.483, -2.781], [-7.765, -4.483, -2.781], [-7.765, -9.863, -2.781], [-6.212, -7.173, -2.781], [-4.659, -4.483, -2.781], [-3.106, -1.793, -2.781], [-3.106, -7.173, -2.781], [-7.765, -8.069, -2.193], [-6.212, -5.38, -2.193], [-4.659, -2.69, -2.193], [-4.659, -8.069, -2.193], [-3.106, -5.38, -2.193], [-1.553, -2.69, -2.193], [0.0, 0.0, -2.193], [-7.765, -8.069, -0.294], [-6.212, -5.38, -0.294], [-4.659, -2.69, -0.294], [-4.659, -8.069, -0.294], [-3.106, -5.38, -0.294], [-1.553, -2.69, -0.294], [0.0, 0.0, -0.294], [-1.553, -4.483, 0.294], [-7.765, -4.483, 0.294], [-7.765, -9.863, 0.294], [-6.212, -7.173, 0.294], [-4.659, -4.483, 0.294], [-3.106, -1.793, 0.294], [-3.106, -7.173, 0.294], [-1.553, -4.483, 2.193], [-7.765, -4.483, 2.193], [-7.765, -9.863, 2.193], [-6.212, -7.173, 2.193], [-4.659, -4.483, 2.193], [-3.106, -1.793, 2.193], [-3.106, -7.173, 2.193], [-7.765, -8.069, 2.781], [-6.212, -5.38, 2.781], [-4.659, -2.69, 2.781], [-4.659, -8.069, 2.781], [-3.106, -5.38, 2.781], [-1.553, -2.69, 2.781], [0.0, 0.0, 2.781], [-7.764, -8.074, 4.684], [-6.211, -5.381, 4.687], [-4.661, -2.693, 4.681], [-4.655, -8.071, 4.671], [-3.103, -5.38, 4.683], [-1.553, -2.693, 4.677], [-0.003, -0.004, 4.673], [-1.55, -4.482, 5.277], [-7.771, -4.481, 5.276], [-7.774, -9.872, 5.274], [-6.203, -7.182, 5.268], [-4.655, -4.484, 5.272], [-3.104, -1.792, 5.262], [-3.104, -7.178, 5.275], [-6.196, -7.186, 7.164], [-3.1, -1.792, 7.153], [-7.775, -9.875, 7.173], [-1.549, -4.487, 7.181], [-4.652, -4.485, 7.175], [-7.786, -4.482, 7.176], [-3.099, -7.179, 7.172], [-6.227, -5.384, 7.712], [-7.749, -8.082, 7.736], [-4.65, -2.675, 7.734], [-3.1, -5.397, 7.756], [-1.572, -2.69, 7.778], [-4.636, -8.084, 7.792], [-1.567, -8.074, 7.821], [-6.2, -5.367, 9.587], [-7.748, -8.084, 9.62], [-4.654, -2.703, 9.625], [-3.095, -5.346, 9.664], [-1.576, -2.735, 9.693], [-4.623, -8.098, 9.7], [-1.581, -8.076, 9.748], [-4.675, -4.468, 10.102], [-6.168, -7.178, 10.16], [-1.514, -4.513, 10.191], [-7.792, -4.52, 10.246], [-7.756, -9.889, 10.217], [-3.118, -1.81, 10.356], [-3.129, -7.134, 10.392], [-6.067, -6.806, 11.953], [-7.617, -4.998, 12.031], [-7.65, -9.869, 12.105], [-3.515, -6.526, 12.125], [-3.506, -2.135, 12.184], [-8.703, -7.503, 12.326], [-5.012, -4.323, 12.289], [-5.964, -8.284, 14.136], [-2.857, -4.625, 14.205], [-7.364, -3.698, 14.252], [-2.228, -1.86, 14.236], [-3.287, -7.491, 14.254], [-8.595, -9.098, 14.362], [-7.94, -6.354, 14.376], [-5.477, -5.628, 14.4], [-4.82, -2.828, 14.419], [-1.258, -2.819, 16.536], [-4.333, -6.463, 16.509], [-7.466, -9.988, 16.538], [-4.877, -9.162, 16.475], [-6.437, -4.681, 16.506], [-1.817, -5.565, 16.506], [-2.247, -8.182, 16.519], [-3.795, -3.692, 16.528], [-6.928, -7.292, 16.48], [-5.688, -6.833, 18.72], [-8.785, -10.431, 18.731], [-2.581, -3.24, 18.726], [-3.578, -8.667, 18.719], [-5.121, -4.184, 18.719], [-8.234, -7.794, 18.703], [-7.661, -5.137, 18.71], [-3.028, -6.03, 18.729], [-6.121, -9.617, 18.741]]}}, {"contact_face": "(0001)", "contact_strains_percent": [-2.9, -2.9], "area_angstrom2": 75.2, "formula": "Al81N81Nb31Si62", "electron_barrier_eV": 2.12, "hole_barrier_eV": 3.49, "interface_energy_J_per_m2": 2.9, "rough_electron_barrier_at_the_opposite_face_eV": 2.49, "k_mesh": [4, 4, 1], "largest_force_eV_per_angstrom": 0.118, "relaxation_settled": true, "thickest_mixed_layer_angstrom": 0.0, "contact_atoms": 93, "contact_atoms_over_3.6_angstrom_from_the_semiconductors": 72, "structure_from_the_learned_potential": {"lattice_angstrom": [[9.318, 0.0, 0.0], [4.659, 8.069, 0.0], [1.701, -2.521, 40.559]], "species": ["Si", "Nb", "Nb", "Si", "Nb", "Si", "Si", "Si", "Si", "Nb", "Si", "Si", "Nb", "Nb", "Si", "Si", "Si", "Si", "Nb", "Si", "Si", "Si", "Nb", "Si", "Al", "Al", "Al", "Al", "Al", "Al", "Al", "Al", "Al", "N", "N", "N", "N", "N", "N", "N", "N", "N", "Al", "Al", "Al", "Al", "Al", "Al", "Al", "Al", "Al", "N", "N", "N", "N", "N", "N", "N", "N", "N", "Al", "Al", "Al", "Al", "Al", "Al", "Al", "Al", "Al", "N", "N", "N", "N", "N", "N", "N", "N", "N", "Al", "Al", "Al", "Al", "Al", "Al", "Al", "Al", "Al", "N", "N", "N", "N", "N", "N", "N", "N", "N", "Al", "Al", "Al", "Al", "Al", "Al", "Al", "Al", "Al", "N", "N", "N", "N", "N", "N", "N", "N", "N", "Al", "Al", "Al", "Al", "Al", "Al", "Al", "Al", "Al", "N", "N", "N", "N", "N", "N", "N", "N", "N", "Al", "Al", "Al", "Al", "Al", "Al", "Al", "Al", "Al", "N", "N", "N", "N", "N", "N", "N", "N", "N", "Al", "Al", "Al", "Al", "Al", "Al", "Al", "Al", "Al", "N", "N", "N", "N", "N", "N", "N", "N", "N", "Al", "Al", "Al", "Al", "Al", "Al", "Al", "Al", "Al", "N", "N", "N", "N", "N", "N", "N", "N", "N", "Si", "Si", "Si", "Si", "Si", "Nb", "Si", "Nb", "Nb", "Si", "Si", "Si", "Nb", "Nb", "Nb", "Nb", "Si", "Si", "Si", "Si", "Si", "Nb", "Nb", "Nb", "Nb", "Si", "Si", "Si", "Si", "Si", "Si", "Si", "Si", "Si", "Si", "Si", "Si", "Nb", "Nb", "Nb", "Nb", "Si", "Si", "Si", "Si", "Si", "Si", "Si", "Si", "Nb", "Nb", "Nb", "Nb", "Si", "Si", "Si", "Si", "Nb", "Nb", "Nb", "Nb", "Si", "Si", "Si", "Si", "Si", "Si", "Si", "Si"], "cartesian_positions_angstrom": [[7.808, 0.941, -15.048], [5.428, 2.315, -15.033], [12.414, 6.347, -15.041], [7.702, 3.71, -15.018], [10.08, 2.317, -15.033], [3.035, 3.676, -15.028], [3.157, 0.932, -14.99], [10.031, 7.705, -14.971], [10.139, 4.99, -14.963], [7.756, 6.348, -14.954], [5.375, 7.702, -14.968], [5.478, 4.992, -14.956], [7.76, 2.295, -12.919], [3.1, 2.332, -12.846], [3.104, 4.978, -12.873], [12.412, 7.741, -12.851], [5.427, 0.973, -12.769], [0.777, 0.973, -12.772], [10.143, 6.355, -12.718], [7.753, 7.75, -12.739], [5.422, 3.643, -12.742], [10.091, 3.649, -12.747], [5.375, 6.355, -12.709], [7.759, 4.968, -12.618], [12.423, 5.363, -10.34], [9.324, 0.054, -10.307], [6.208, 0.054, -10.306], [4.67, 2.672, -10.286], [1.544, 2.672, -10.288], [6.303, 5.338, -10.227], [9.23, 5.338, -10.226], [7.767, 2.712, -10.179], [7.766, 8.065, -10.185], [4.691, 6.282, -9.841], [10.839, 6.283, -9.836], [3.106, 3.584, -9.702], [7.766, 0.883, -9.673], [4.665, 0.898, -9.638], [1.549, 0.898, -9.637], [9.335, 3.58, -9.616], [6.199, 3.58, -9.616], [7.766, 6.287, -9.563], [4.672, 6.282, -7.791], [10.857, 6.282, -7.791], [3.106, 3.58, -7.768], [7.765, 0.89, -7.741], [4.66, 0.903, -7.724], [1.552, 0.903, -7.725], [9.329, 3.582, -7.711], [6.202, 3.582, -7.711], [7.765, 6.281, -7.682], [12.424, 5.395, -7.249], [4.658, 8.056, -7.192], [10.872, 8.056, -7.191], [6.196, 5.382, -7.172], [7.766, 2.683, -7.17], [9.334, 5.382, -7.171], [4.649, 2.692, -7.163], [1.563, 2.692, -7.162], [3.106, 0.011, -7.155], [-0.001, -0.006, -5.267], [10.876, 2.692, -5.256], [12.424, 5.384, -5.289], [7.766, 8.075, -5.25], [4.655, 2.692, -5.256], [6.204, 5.38, -5.256], [10.873, 8.064, -5.267], [7.766, 2.686, -5.256], [9.327, 5.38, -5.256], [7.765, 0.892, -4.692], [9.318, 3.586, -4.688], [10.878, 6.274, -4.692], [1.549, 0.896, -4.687], [3.106, 3.596, -4.692], [4.652, 6.274, -4.692], [4.663, 0.896, -4.687], [6.212, 3.586, -4.688], [7.765, 6.274, -4.693], [7.765, 0.897, -2.781], [9.318, 3.586, -2.781], [10.871, 6.276, -2.781], [1.553, 0.897, -2.781], [3.106, 3.586, -2.781], [4.659, 6.276, -2.781], [4.659, 0.897, -2.781], [6.212, 3.586, -2.781], [7.765, 6.276, -2.781], [0.0, 0.0, -2.193], [10.871, 2.69, -2.193], [12.424, 5.38, -2.193], [7.765, 8.069, -2.193], [4.659, 2.69, -2.193], [6.212, 5.38, -2.193], [10.871, 8.069, -2.193], [7.765, 2.69, -2.193], [9.318, 5.38, -2.193], [0.0, 0.0, -0.294], [10.871, 2.69, -0.294], [12.424, 5.38, -0.294], [7.765, 8.069, -0.294], [4.659, 2.69, -0.294], [6.212, 5.38, -0.294], [10.871, 8.069, -0.294], [7.765, 2.69, -0.294], [9.318, 5.38, -0.294], [7.765, 0.897, 0.294], [9.318, 3.586, 0.294], [10.871, 6.276, 0.294], [1.553, 0.897, 0.294], [3.106, 3.586, 0.294], [4.659, 6.276, 0.294], [4.659, 0.897, 0.294], [6.212, 3.586, 0.294], [7.765, 6.276, 0.294], [7.765, 0.897, 2.193], [9.318, 3.586, 2.193], [10.871, 6.276, 2.193], [1.553, 0.897, 2.193], [3.106, 3.586, 2.193], [4.659, 6.276, 2.193], [4.659, 0.897, 2.193], [6.212, 3.586, 2.193], [7.765, 6.276, 2.193], [0.0, 0.0, 2.781], [10.871, 2.69, 2.781], [12.424, 5.38, 2.781], [7.765, 8.069, 2.781], [4.659, 2.69, 2.781], [6.212, 5.38, 2.781], [10.871, 8.069, 2.781], [7.765, 2.69, 2.781], [9.318, 5.38, 2.781], [0.008, -0.003, 4.67], [10.872, 2.69, 4.674], [12.426, 5.379, 4.671], [7.765, 8.068, 4.668], [4.658, 2.691, 4.668], [6.213, 5.38, 4.665], [10.871, 8.068, 4.671], [7.764, 2.692, 4.674], [9.314, 5.382, 4.675], [7.771, 0.892, 5.266], [9.318, 3.588, 5.275], [10.871, 6.273, 5.276], [1.561, 0.893, 5.288], [3.11, 3.586, 5.284], [4.666, 6.27, 5.287], [4.653, 0.899, 5.286], [6.203, 3.594, 5.29], [7.753, 6.28, 5.3], [7.775, 0.887, 7.14], [9.31, 3.595, 7.158], [10.866, 6.275, 7.159], [3.11, 3.588, 7.165], [4.653, 0.898, 7.166], [4.674, 6.264, 7.168], [1.574, 0.892, 7.172], [6.197, 3.597, 7.172], [7.75, 6.283, 7.189], [7.743, 2.684, 7.725], [6.21, 0.01, 7.736], [1.557, 2.69, 7.756], [9.297, 5.395, 7.762], [4.681, 8.052, 7.767], [3.12, 5.383, 7.777], [4.656, 2.687, 7.821], [7.78, 8.066, 7.86], [6.209, 5.377, 7.889], [7.759, 2.684, 9.576], [10.887, 8.044, 9.59], [10.831, 2.694, 9.624], [9.301, 5.398, 9.64], [4.725, 8.056, 9.633], [12.406, 5.414, 9.652], [4.653, 2.682, 9.697], [3.117, 0.011, 9.761], [6.204, 5.375, 9.807], [9.259, 3.599, 10.109], [7.808, 0.868, 10.12], [10.847, 6.292, 10.16], [3.104, 3.601, 10.237], [1.566, 0.914, 10.284], [6.207, 3.543, 10.36], [4.716, 0.893, 10.366], [4.646, 6.292, 10.394], [7.744, 6.292, 10.444], [2.577, 3.774, 11.947], [7.891, 0.921, 11.928], [6.488, 3.009, 12.096], [5.304, 0.897, 12.114], [4.09, 6.489, 12.161], [9.257, 3.626, 12.237], [8.171, 6.081, 12.259], [10.791, 6.159, 12.329], [1.306, 1.361, 12.36], [4.837, 5.151, 14.33], [7.031, 6.564, 14.338], [4.793, 2.503, 14.408], [9.444, 7.852, 14.4], [4.776, 7.87, 14.456], [2.474, 3.78, 14.434], [7.132, 3.865, 14.429], [9.513, 5.127, 14.463], [9.391, 2.412, 14.525], [7.124, 1.15, 14.557], [2.533, 1.106, 14.576], [11.808, 6.578, 14.585], [1.295, 1.81, 16.734], [3.642, 5.842, 16.697], [5.949, 1.819, 16.74], [8.292, 5.846, 16.646], [5.965, 7.131, 16.68], [3.636, 3.099, 16.677], [10.597, 7.144, 16.676], [8.259, 3.109, 16.689], [8.294, 0.538, 16.712], [10.636, 4.546, 16.664], [3.659, 0.511, 16.701], [5.956, 4.559, 16.654], [9.395, 1.167, 18.923], [11.727, 5.202, 18.901], [4.737, 1.167, 18.927], [7.076, 5.202, 18.883], [11.775, 7.862, 18.899], [9.453, 3.835, 18.897], [7.122, 7.864, 18.904], [4.798, 3.834, 18.906], [4.853, 6.496, 18.908], [2.525, 2.463, 18.913], [9.494, 6.483, 18.898], [7.179, 2.462, 18.919], [11.736, 6.49, 21.116], [9.408, 2.46, 21.121], [7.083, 6.488, 21.118], [4.752, 2.46, 21.124], [4.798, 7.865, 21.122], [2.467, 3.831, 21.122], [9.456, 7.863, 21.122], [7.131, 3.832, 21.119], [2.518, 1.17, 21.121], [4.85, 5.203, 21.122], [7.176, 1.17, 21.124], [9.507, 5.203, 21.126], [1.305, 1.816, 23.337], [3.627, 5.839, 23.33], [5.967, 1.817, 23.339], [8.293, 5.843, 23.348], [5.961, 7.13, 23.322], [3.625, 3.094, 23.329], [10.615, 7.126, 23.333], [8.295, 3.105, 23.353], [8.301, 0.532, 23.336], [10.614, 4.552, 23.355], [3.638, 0.527, 23.326], [5.972, 4.563, 23.324]]}, "structure_relaxed_in_r2scan": {"lattice_angstrom": [[9.318, 0.0, 0.0], [4.659, 8.069, 0.0], [1.689, -2.272, 40.541]], "species": ["Si", "Nb", "Nb", "Si", "Nb", "Si", "Si", "Si", "Si", "Nb", "Si", "Si", "Nb", "Nb", "Si", "Si", "Si", "Si", "Nb", "Si", "Si", "Si", "Nb", "Si", "Al", "Al", "Al", "Al", "Al", "Al", "Al", "Al", "Al", "N", "N", "N", "N", "N", "N", "N", "N", "N", "Al", "Al", "Al", "Al", "Al", "Al", "Al", "Al", "Al", "N", "N", "N", "N", "N", "N", "N", "N", "N", "Al", "Al", "Al", "Al", "Al", "Al", "Al", "Al", "Al", "N", "N", "N", "N", "N", "N", "N", "N", "N", "Al", "Al", "Al", "Al", "Al", "Al", "Al", "Al", "Al", "N", "N", "N", "N", "N", "N", "N", "N", "N", "Al", "Al", "Al", "Al", "Al", "Al", "Al", "Al", "Al", "N", "N", "N", "N", "N", "N", "N", "N", "N", "Al", "Al", "Al", "Al", "Al", "Al", "Al", "Al", "Al", "N", "N", "N", "N", "N", "N", "N", "N", "N", "Al", "Al", "Al", "Al", "Al", "Al", "Al", "Al", "Al", "N", "N", "N", "N", "N", "N", "N", "N", "N", "Al", "Al", "Al", "Al", "Al", "Al", "Al", "Al", "Al", "N", "N", "N", "N", "N", "N", "N", "N", "N", "Al", "Al", "Al", "Al", "Al", "Al", "Al", "Al", "Al", "N", "N", "N", "N", "N", "N", "N", "N", "N", "Si", "Si", "Si", "Si", "Si", "Nb", "Si", "Nb", "Nb", "Si", "Si", "Si", "Nb", "Nb", "Nb", "Nb", "Si", "Si", "Si", "Si", "Si", "Nb", "Nb", "Nb", "Nb", "Si", "Si", "Si", "Si", "Si", "Si", "Si", "Si", "Si", "Si", "Si", "Si", "Nb", "Nb", "Nb", "Nb", "Si", "Si", "Si", "Si", "Si", "Si", "Si", "Si", "Nb", "Nb", "Nb", "Nb", "Si", "Si", "Si", "Si", "Nb", "Nb", "Nb", "Nb", "Si", "Si", "Si", "Si", "Si", "Si", "Si", "Si"], "cartesian_positions_angstrom": [[7.81, 0.724, -15.078], [5.426, 2.098, -15.071], [12.411, 6.119, -15.107], [7.69, 3.48, -15.025], [10.08, 2.093, -15.052], [3.033, 3.466, -15.072], [3.158, 0.701, -15.014], [10.042, 7.497, -14.989], [10.138, 4.758, -14.997], [7.758, 6.123, -14.892], [5.364, 7.494, -14.981], [5.476, 4.764, -14.99], [7.77, 2.049, -12.934], [3.095, 2.13, -12.942], [3.097, 4.764, -12.888], [12.401, 7.488, -12.949], [5.404, 0.789, -12.777], [0.807, 0.767, -12.761], [10.147, 6.14, -12.81], [7.756, 7.548, -12.611], [5.41, 3.4, -12.768], [10.081, 3.402, -12.741], [5.348, 6.135, -12.811], [7.761, 4.747, -12.444], [12.423, 5.397, -10.372], [9.356, 0.054, -10.344], [6.186, 0.053, -10.338], [4.678, 2.687, -10.301], [1.529, 2.691, -10.295], [6.313, 5.387, -10.238], [9.216, 5.388, -10.24], [7.762, 2.781, -10.245], [7.77, 8.045, -10.198], [4.676, 6.298, -9.784], [10.854, 6.299, -9.784], [3.106, 3.604, -9.725], [7.769, 0.912, -9.743], [4.659, 0.912, -9.642], [1.562, 0.914, -9.64], [9.331, 3.608, -9.61], [6.191, 3.607, -9.614], [7.764, 6.301, -9.495], [4.667, 6.294, -7.813], [10.862, 6.294, -7.812], [3.106, 3.599, -7.801], [7.766, 0.912, -7.802], [4.658, 0.914, -7.751], [1.556, 0.914, -7.751], [9.326, 3.603, -7.734], [6.202, 3.602, -7.737], [7.764, 6.294, -7.662], [12.424, 5.402, -7.226], [4.653, 8.078, -7.196], [10.879, 8.078, -7.196], [6.189, 5.394, -7.147], [7.764, 2.695, -7.172], [9.339, 5.395, -7.146], [4.647, 2.706, -7.166], [1.564, 2.706, -7.166], [3.107, 0.031, -7.133], [-0.004, 0.006, -5.284], [10.876, 2.701, -5.27], [12.424, 5.392, -5.298], [7.765, 8.088, -5.251], [4.654, 2.701, -5.27], [6.2, 5.388, -5.257], [10.876, 8.076, -5.283], [7.764, 2.694, -5.27], [9.33, 5.389, -5.257], [7.765, 0.902, -4.684], [9.318, 3.592, -4.679], [10.879, 6.287, -4.681], [1.546, 0.906, -4.678], [3.106, 3.602, -4.682], [4.65, 6.286, -4.682], [4.666, 0.906, -4.678], [6.211, 3.592, -4.679], [7.765, 6.283, -4.68], [7.765, 0.897, -2.781], [9.318, 3.586, -2.781], [10.871, 6.276, -2.781], [1.553, 0.897, -2.781], [3.106, 3.586, -2.781], [4.659, 6.276, -2.781], [4.659, 0.897, -2.781], [6.212, 3.586, -2.781], [7.765, 6.276, -2.781], [0.0, 0.0, -2.193], [10.871, 2.69, -2.193], [12.424, 5.38, -2.193], [7.765, 8.069, -2.193], [4.659, 2.69, -2.193], [6.212, 5.38, -2.193], [10.871, 8.069, -2.193], [7.765, 2.69, -2.193], [9.318, 5.38, -2.193], [0.0, 0.0, -0.294], [10.871, 2.69, -0.294], [12.424, 5.38, -0.294], [7.765, 8.069, -0.294], [4.659, 2.69, -0.294], [6.212, 5.38, -0.294], [10.871, 8.069, -0.294], [7.765, 2.69, -0.294], [9.318, 5.38, -0.294], [7.765, 0.897, 0.294], [9.318, 3.586, 0.294], [10.871, 6.276, 0.294], [1.553, 0.897, 0.294], [3.106, 3.586, 0.294], [4.659, 6.276, 0.294], [4.659, 0.897, 0.294], [6.212, 3.586, 0.294], [7.765, 6.276, 0.294], [7.765, 0.897, 2.193], [9.318, 3.586, 2.193], [10.871, 6.276, 2.193], [1.553, 0.897, 2.193], [3.106, 3.586, 2.193], [4.659, 6.276, 2.193], [4.659, 0.897, 2.193], [6.212, 3.586, 2.193], [7.765, 6.276, 2.193], [0.0, 0.0, 2.781], [10.871, 2.69, 2.781], [12.424, 5.38, 2.781], [7.765, 8.069, 2.781], [4.659, 2.69, 2.781], [6.212, 5.38, 2.781], [10.871, 8.069, 2.781], [7.765, 2.69, 2.781], [9.318, 5.38, 2.781], [0.01, -0.009, 4.678], [10.871, 2.685, 4.686], [12.425, 5.376, 4.683], [7.765, 8.064, 4.676], [4.657, 2.687, 4.677], [6.213, 5.375, 4.672], [10.872, 8.062, 4.681], [7.766, 2.687, 4.685], [9.315, 5.376, 4.686], [7.774, 0.885, 5.255], [9.318, 3.584, 5.27], [10.871, 6.269, 5.272], [1.562, 0.887, 5.278], [3.109, 3.582, 5.271], [4.669, 6.266, 5.275], [4.655, 0.893, 5.272], [6.206, 3.589, 5.275], [7.754, 6.274, 5.284], [7.782, 0.873, 7.145], [9.312, 3.586, 7.176], [10.866, 6.269, 7.177], [3.107, 3.58, 7.169], [4.658, 0.888, 7.169], [4.678, 6.256, 7.172], [1.575, 0.881, 7.181], [6.202, 3.585, 7.173], [7.753, 6.27, 7.187], [7.744, 2.666, 7.701], [6.218, 0.006, 7.722], [1.557, 2.677, 7.734], [9.296, 5.387, 7.744], [4.684, 8.041, 7.758], [3.123, 5.377, 7.748], [4.657, 2.679, 7.781], [7.784, 8.051, 7.827], [6.214, 5.366, 7.859], [7.762, 2.653, 9.573], [10.903, 8.043, 9.603], [10.825, 2.678, 9.631], [9.302, 5.388, 9.658], [4.728, 8.036, 9.655], [12.404, 5.412, 9.647], [4.652, 2.675, 9.676], [3.125, -0.011, 9.755], [6.212, 5.356, 9.802], [9.252, 3.586, 10.051], [7.822, 0.851, 10.138], [10.847, 6.29, 10.101], [3.103, 3.597, 10.172], [1.581, 0.894, 10.258], [6.22, 3.523, 10.298], [4.714, 0.886, 10.298], [4.653, 6.261, 10.371], [7.745, 6.277, 10.43], [2.541, 3.788, 11.878], [7.956, 1.015, 11.989], [6.463, 2.981, 12.061], [5.25, 0.95, 12.077], [4.04, 6.356, 12.144], [9.254, 3.616, 12.2], [8.186, 6.076, 12.261], [10.784, 6.125, 12.31], [1.411, 1.396, 12.343], [4.802, 5.179, 14.279], [6.988, 6.628, 14.266], [4.805, 2.542, 14.374], [9.426, 7.861, 14.316], [4.732, 7.932, 14.339], [2.467, 3.82, 14.385], [7.128, 3.902, 14.369], [9.502, 5.136, 14.419], [9.398, 2.452, 14.475], [7.064, 1.187, 14.408], [2.548, 1.147, 14.544], [11.792, 6.611, 14.519], [1.28, 1.843, 16.695], [3.634, 5.868, 16.627], [5.947, 1.852, 16.682], [8.26, 5.89, 16.566], [5.925, 7.186, 16.616], [3.626, 3.127, 16.615], [10.576, 7.178, 16.62], [8.249, 3.135, 16.635], [8.277, 0.574, 16.623], [10.63, 4.572, 16.613], [3.663, 0.55, 16.641], [5.953, 4.593, 16.59], [9.382, 1.192, 18.869], [11.72, 5.239, 18.849], [4.733, 1.197, 18.869], [7.072, 5.233, 18.823], [11.763, 7.89, 18.851], [9.448, 3.864, 18.85], [7.11, 7.899, 18.848], [4.794, 3.866, 18.851], [4.83, 6.529, 18.846], [2.514, 2.494, 18.864], [9.483, 6.515, 18.839], [7.171, 2.491, 18.863], [11.726, 6.525, 21.066], [9.398, 2.493, 21.081], [7.08, 6.521, 21.068], [4.742, 2.496, 21.072], [4.784, 7.891, 21.069], [2.451, 3.863, 21.073], [9.444, 7.892, 21.073], [7.122, 3.859, 21.07], [2.499, 1.194, 21.069], [4.83, 5.225, 21.069], [7.158, 1.191, 21.071], [9.489, 5.226, 21.079], [1.29, 1.838, 23.295], [3.609, 5.862, 23.279], [5.958, 1.847, 23.285], [8.277, 5.876, 23.304], [5.942, 7.168, 23.281], [3.598, 3.121, 23.279], [10.596, 7.157, 23.291], [8.282, 3.155, 23.339], [8.292, 0.555, 23.296], [10.601, 4.563, 23.339], [3.63, 0.542, 23.289], [5.97, 4.593, 23.281]]}}], "notes_on_the_results": {"notes": ["the search could add or remove atoms at the chemical potentials given, as if from a reservoir, and the interface energy includes what that gained; had the two crystals been their only source, with pure elements left over, the same cells would give 2.90 J/m², or less if those elements reacted in turn"]}, "run_times": ["structure search with the learned potential PET-MAD, 3 runs (178 to 255 atoms): 636 to 974 s each on 16 vCPUs (Intel Xeon).", "r²SCAN relaxation in our DFT code, 3 runs (178 to 255 atoms): 306 to 374 s each on 16 vCPUs (AMD EPYC, Intel Xeon).", "r²SCAN single point in our DFT code (178 atoms): 353 s on 16 vCPUs (AMD EPYC).", "r²SCAN single point in our DFT code, 2 runs (178 to 255 atoms): 121 to 645 s each on 16 vCPUs (AMD EPYC, Intel Xeon)."]}